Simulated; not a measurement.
{"formula": "Mn2ZnN", "space_group": "C2/m", "property": "relaxed structure and formation energy", "method": {"name": "r²SCAN", "program": "dft", "known_error": "On magnetic metals in our tests, it missed measured formation enthalpies by 0.08 eV per atom and volumes by 2% on average. Its competing phases and elements may have used any of our builds. Put on one zero, their energies agreed within 0.13 meV per atom in nine of ten, but about one magnetic run in fifty ended in another state."}, "notes": ["A learned potential took the relaxation's first steps, and DFT finished it. No distortion of lower symmetry was looked for, except any that an order of spins or orbitals brings, so the crystal may be unstable against one.", "The hull is built from a list of measured and predicted phases of these elements, in the same method. Most of those were relaxed by a learned potential and then loosely by DFT, which in a few left the potential's cell as it was.", "In our tests the cohesive energies of 22 transition metals missed by 0.4 eV per atom on average, and a compound carries its elements' errors in proportion.", "The states at the Fermi level are averaged over about 0.1 eV.", "r²SCAN can give a metal moments that are too large, or that the real one lacks, and can choose the wrong order.", "r²SCAN's large moments on Mn made several metals' volumes over 5% too large in our tests."], "structure": {"cell": {"a": 4.843, "b": 2.997, "c": 6.767, "beta": 104.31}, "sites": [["Mn", "4i", 0.2275, 0, 0.6761], ["Zn", "2a", 0, 0, 0], ["N", "2d", 0, 0.5, 0.5]], "relaxed_in": "r²SCAN", "before_relaxation": {"source": "a calculated one from the Alexandria database", "space_group": "R-3m", "cell": {"a": 2.814, "c": 19.313}, "sites": [["Mn", "6c", 0, 0, 0.2231], ["Zn", "3a", 0, 0, 0], ["N", "3b", 0, 0, 0.5]]}}, "values": {"formation_energy_eV_per_atom": -0.383, "energy_above_hull_meV_per_atom": 24, "cohesive_energy_eV_per_atom": 3.56, "band_gap_eV": 0.0, "states_at_fermi_level_per_eV_per_atom": 0.2, "unenhanced_sommerfeld_coefficient_mJ_per_K2_per_mol_of_atoms": 0.47, "density_g_per_cm3": 6.61, "volume_Å3_per_atom": 11.89, "magnetic_order": "antiferromagnetic", "kind_of_order_is_decided_in_this_method": true, "net_moment_μB_per_formula_unit": 0.0, "dimensions_of_bonding": 3, "is_polar": false, "nearest_neighbours_Å": {"Mn–N": 1.98, "Mn–Zn": 2.69}, "neighbours": {"Mn": "3 N (1 at 1.98 and 2 at 2.06 Å), 3 Zn (1 at 2.69 and 2 at 2.71 Å) and 9 Mn at 2.82 to 3.00 Å", "Zn": "6 Mn (2 at 2.69 and 4 at 2.71 Å) and 6 Zn (4 at 2.85 and 2 at 3.00 Å) [cuboctahedron]", "N": "6 Mn (2 at 1.98 and 4 at 2.06 Å) [NMn₆ octahedron, angles 86 to 94°]"}, "lowest_mixture_of_other_formulas": [{"formula": "Mn3N2", "space_group": "I4/mmm", "share_of_atoms": 0.536, "formation_energy_eV_per_atom": -0.585, "structure_is_from": "the Materials Project"}, {"formula": "MnZn3", "space_group": "Pm-3m", "share_of_atoms": 0.286, "formation_energy_eV_per_atom": -0.101, "structure_is_from": "the Materials Project"}, {"formula": "Mn3ZnN", "space_group": "Pm-3m", "share_of_atoms": 0.179, "formation_energy_eV_per_atom": -0.362, "structure_is_from": "the Materials Project"}], "energy_above_that_mixture_meV_per_atom": 24}, "notes_on_the_results": {"notes": ["The crystal's relaxation began in space group R-3m with 4 atoms in the primitive cell, and didn't keep that symmetry.", "Through its 3 N, Mn shares edges with 3 Mn, and corners with 9 Mn (Mn–N–Mn 90 to 180°). That count leaves out Zn.", "The formation energy is relative to antiferromagnetic δ-Mn (lower in r²SCAN than its usual form), hcp Zn and N₂ molecules.", "Another structure of this formula, one from OQMD in space group Cmcm, lies 7 meV per atom below the crystal. That structure has a formation energy of −0.390 eV per atom and 11.8 Å³ per atom, and is listed with 8 atoms in its primitive cell. On its own mesh of k-points, that structure's gap is zero in r²SCAN (a full calculation may find another magnetic order, and a gap that differs by about 1 eV).", "Its electrons could fill whole bands, but these overlap the next by at least 1.75 eV."]}, "run_times": {"relaxation_and_ground_state": ["The learned potential PET-OMat, first guess at the structure, which DFT may not use (4 atoms): 8 s on 4 vCPUs (AMD EPYC).", "r²SCAN single point, 17 runs: from 4 s (4 atoms, 1,152 k-points, light settings) to 11 s (4 atoms, 968 k-points, spin-polarised, light settings) on 4 vCPUs (AMD EPYC), summing to 2.3 min.", "r²SCAN single point, 17 runs (spin-polarised): from 5 s (8 atoms, 512 k-points, light settings) to 13 s (16 atoms, 288 k-points, light settings) on 16 vCPUs, summing to 2.5 min.", "r²SCAN relaxation (4 atoms, 1,024 k-points, spin-polarised, 6 steps): 17 s on 4 vCPUs (AMD EPYC).", "r²SCAN relaxation, 7 runs (spin-polarised): from 11 s (8 atoms, 384 k-points, 4 steps) to 26 s (4 atoms, 6,125 k-points, 7 steps) on 16 vCPUs (AMD EPYC), summing to 2.1 min.", "r²SCAN single point with band energies (8 atoms, 968 k-points, bands at 604 k-points, spin-polarised): 23 s on 16 vCPUs (AMD EPYC).", "Together these used 91 vCPU-minutes."]}}